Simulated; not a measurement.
{"series": "The residual resistivity of Al3Sc (L12) with H between the sites (begun at the place that a DFT search chose)", "what_changes": "their number", "about": "These values are gathered from the members' own records, and the series may have further members that aren't given here. A pair of members is compared in the methods that have both. The methods disagree on it if two put it in opposite orders, each by more than any stated margin, and it's otherwise too close to tell if one is within that margin. Signs are counted likewise. A percentage is null where the mean size is within the margin. Agreement between methods doesn't show that they're right.", "quantities": [{"quantity": "the residual resistivity, in µΩ·cm", "methods_and_checks": ["The Kubo–Greenwood formula on plane-wave DFT in VASP, with our own extrapolation from an added scattering rate η to none, in three random supercells of about 200 sites, with their atoms at rest after relaxations by a learned potential and then PBEsol. The cells' scatter leaves a value unsure by several per cent or more, in all the methods alike, so close members' order is unsure. We didn't calculate whether a crystal would hold so much disorder. We compared about 680 of our results with about 3 defects for each 100 sites, in PBEsol, with the dilute limit by another method and program, which they needn't match exactly. In hosts with ample carriers, about 530 defects with no spin gave a median of 0.99 times that limit, with four fifths between 0.78 and 1.22 times, and all between 0.3 and 2.5. Another 70 weak scatterers, whose limit is under 5 µΩ·cm, gave 0.8 to 2.3 times, and 34 that were run with spin 0.2 to 1.9. In semimetals and other hosts with few carriers, 46 gave 0.1 to 3.3 times. That leaves out the cases that we call unresolved and ten whose guests lay in another place, and no larger amount was compared. The functionals share these errors, so their spread is no bound on them. This method narrowly passed its lab check on crystals. r²SCAN (or PBEsol, for three with moments) was off by a factor of 1.32 on average, where our limit for passing is 1.35, against the measured residual resistivities of 21 crystals with 2 to 26% of vacancies or solutes. It gave 0.6 to 1.3 times the measured value, but 3.5 times for one nitride whose perfect crystal is unstable. It put in the right order all ten pairs that differ only in amount, and whose measured values differ by over 20%. None had interstitials or exchanged atoms, and none was of NiAl, TiN, Ru, Mo, Rh or Ir."], "members": [{"member": "2.9 for each 100 of all its sites", "note": "In r²SCAN, PBEsol and LDA a higher range of η moves the value by over 20%. ", "r²SCAN": 5.5, "PBEsol": 5.6, "LDA": 5.6}, {"member": "5.8 for each 100 of all its sites", "note": "In r²SCAN, PBEsol and LDA a higher range of η moves the value by over 20%. ", "r²SCAN": 10.4, "PBEsol": 10.1, "LDA": 10.0}, {"member": "12.0 for each 100 of all its sites", "r²SCAN": 22.2, "PBEsol": 20.9, "LDA": 20.7}], "agreement": {"margin": 2.0, "all methods": {"on_each_member's_sign": {"agree": 3, "disagree": 0}, "on_each_pair's_order": {"agree": 3, "disagree": 0}}, "PBEsol against r²SCAN": {"on_each_member's_sign": {"agree": 3, "disagree": 0}, "on_each_pair's_order": {"agree": 3, "disagree": 0}, "mean_difference": -0.5, "mean_absolute_difference_as_percent_of_the_mean_size": 4.5, "mean_absolute_difference_in_changes_between_members_as_percent_of_their_mean_size": 8.4}, "LDA against r²SCAN": {"on_each_member's_sign": {"agree": 3, "disagree": 0}, "on_each_pair's_order": {"agree": 3, "disagree": 0}, "mean_difference": -0.6, "mean_absolute_difference_as_percent_of_the_mean_size": 5.2, "mean_absolute_difference_in_changes_between_members_as_percent_of_their_mean_size": 9.6}}}]}